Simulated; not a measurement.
{"step": "AlCpCl2* → AlCl2* + (Cp)*", "abbreviations": {"Cp": "cyclopentadienyl, C5H5"}, "face": "η₂-CuAl(001)", "about": "Part of a network of reactions for the thermal atomic layer deposition of CuAl on itself. The slab was cut from the crystal at rev-vdW-DF2's lattice (a = 12.064, b = 4.085, c = 6.914 Å), and is 11.3 Å thick, with its lowest 70% of atoms held and Al and Cu outermost. That cell is monoclinic, with β = 124.9°. In rev-vdW-DF2 it had the lowest surface energy of 43 endings of 6 low-index faces that aren't polar, each in its smallest cell, at chemical potentials midway between those of the film's equilibria with its two neighbouring solids. In rev-vdW-DF2's tests of this slab with Cl, CO and an adatom, a finer k-mesh than the energies' moved an energy of adsorption by up to 0.02 eV (1.6%), a wider cell (where the site was the same) by 0.01 eV (1.1%), and more held layers by 0.05 eV (3.6%), where the percentages are of those energies' mean size. The film is taken to be this form of the crystal, though it may grow in another, or be amorphous.", "method": "Plane-wave PAW DFT in our DFT code. rev-vdW-DF2 made the structures and vibrations, from starts that learned potentials proposed, and r²SCAN+rVV10, optB88-vdW and RPBE are single points on those structures. optB88-vdW is close kin to rev-vdW-DF2, so their agreement shows little, and RPBE has no dispersion, so it binds large fragments too weakly. A star marks what is adsorbed. Each fragment is alone in its cell on a clean face, where a film that grows is crowded and rough. Energies are electronic, with no zero-point energy unless they say so. The slab is Al60Cu55, with its lowest 80 atoms held, in a cell of 1.23 nm² by 30 Å, with a dipole correction. Its k-mesh is 2×2 shifted for structures and 3×3 shifted for energies, which are extrapolated from a Gaussian smearing of 0.2 eV. Each energy had a search for lower electronic states. rev-vdW-DF2's also tested for a magnet, and the other methods have spin only where it found one. Wavenumbers are with the slab held still, so by the reduced mass the stretch of a bond to one of its atoms is too low, by up to about half where that atom is much the lighter. Reactants and products are each at their lowest found, and apart, from runs that aren't among those timed here. Free molecules and solids were relaxed in rev-vdW-DF2 too, in cells and meshes of their own, and each method has one cutoff for them and the slab. Atoms count as bonded within 1.22 times the sum of their covalent radii plus 0.1 Å, and hollows of different stacking aren't told apart.", "search": "The learned potential PET-MAD began 32 scans, and refined the lowest, which it also tried at 24 other places. Another learned potential climbed from 32 copies of the lowest tops. DFT tried 4 of the lowest paths, and a lower one may exist. Moves between sites and conformers are taken to be faster than the step. One calculator jumped between all these structures, which is the likely cause of any warning on its trajectory's energy.", "known_errors": ["Against 15 barriers of small molecules on Ru, Rh, Ir and NiAl, derived from measurements (three are those of functionals that match molecular beams, one of them RPBE), the mean absolute error was 0.41 eV (46% of the mean size) in rev-vdW-DF2, 0.50 (55%) in r²SCAN+rVV10, 0.35 (39%) in optB88-vdW and 0.16 (18%) in RPBE. On average rev-vdW-DF2 put the 7 from the gas 0.56 eV (77%) too low, the 5 splittings on the surface 0.29 eV (31%) too low and the 3 recombinations 0.28 eV (22%) too high. In rev-vdW-DF2, 29 differences between them of over 0.2 eV (0.87 on average) were 58% off, and 86% had the right sign. So rev-vdW-DF2 missed our pass mark (0.2 eV and 25%, with differences under 50% off and 85% right in sign). RPBE met it. Trends between faces are barely tested. No measured case had a halogen, a precursor or a large ligand, or was on Mo or a silicide.", "In all 26 whole reactions that were checked against tabulated enthalpies (of metal halides, carbonyls and RuO₄), all four methods put the way from the gaseous precursor to the film too far uphill, by a mean 1.6 to 1.9 eV a molecule (47% to 57% of the mean size). Their spread doesn't show this error, and how it's shared among the steps is unknown.", "A random 162 steps were searched again on PET-MAD alone, about three times as hard and from another seed. In rev-vdW-DF2 its top was over 0.1 eV lower (about 14% of a typical barrier) in 24, and that much higher in 11. Only 10 of the lower ones were converged saddles that lead to the products, and those were at most 0.5 eV lower.", "As a test of the program alone, VASP made r²SCAN+rVV10 single points on the same structures for 1099 steps of smaller fragments without spin. Its barriers differed from our DFT code's by a mean 0.004 eV (0.6% of their mean size), and by at most 0.03."], "outcome": "The top is a saddle that was converged on DFT's forces, with a negative curvature along its mode. DFT relaxations from its two sides gave the structures before and after it. Those could stop at 0.05 eV/Å, so either may be a shelf and no true minimum.", "top_above_the_reactants_eV": {"rev-vdW-DF2": 0.71, "r²SCAN+rVV10": 0.83, "optB88-vdW": 0.7, "RPBE": 0.82, "range": "0.13 eV, 17% of their mean size (0.13 eV without RPBE)"}, "top_above_the_free_molecule_eV": {"rev-vdW-DF2": -1.56, "r²SCAN+rVV10": -1.45, "optB88-vdW": -1.7, "RPBE": -0.16, "range": "1.54 eV, 126% of their mean size (0.25 eV without RPBE)", "signs": "agree"}, "reaction_energy_eV": {"rev-vdW-DF2": 0.1, "r²SCAN+rVV10": 0.17, "optB88-vdW": 0.11, "RPBE": 0.18, "range": "0.08 eV, 57% of their mean size (0.07 eV without RPBE)", "signs": "agree"}, "rates": {"about": "By transition-state theory, at kT/h over the highest in free energy of the top and the two sides, with no tunnelling, diffusion or count of equivalent paths. Where two fragments meet, a constant is per site, and is to be multiplied by both coverages. The adsorbate's atoms vibrate harmonically on a rigid slab, with imaginary modes and those under 50 cm⁻¹ raised to that, which understates the entropy of what is loosely bound.", "°C": [200, 300, 400], "forward": {"rev-vdW-DF2_zero_point_change_to_the_top_eV": -0.04, "rev-vdW-DF2_prefactor_over_the_top_at_300_°C_per_s": "4.9e+12", "log10_rate_constant_per_s": {"rev-vdW-DF2": [5.5, 6.8, 7.7], "r²SCAN+rVV10": [4.2, 5.7, 6.8], "optB88-vdW": [5.6, 6.9, 7.8], "RPBE": [4.3, 5.8, 6.9], "range": [1.4, 1.2, 1.0], "range_without_RPBE": [1.4, 1.2, 1.0]}}, "backward": {"rev-vdW-DF2_zero_point_change_to_the_top_eV": -0.02, "rev-vdW-DF2_prefactor_over_the_top_at_300_°C_per_s": "3.7e+12", "log10_rate_constant_per_s": {"rev-vdW-DF2": [6.3, 7.4, 8.2], "r²SCAN+rVV10": [5.7, 7.0, 7.8], "optB88-vdW": [6.6, 7.6, 8.4], "RPBE": [6.0, 7.2, 8.0], "range": [0.9, 0.6, 0.6], "range_without_RPBE": [0.9, 0.6, 0.6]}}, "from_the_gas": {"about": "Of an ideal gas that is trapped at every collision, and then either leaves or takes this step, on 15 sites a nm².", "collisions_per_site_and_s_at_10_Pa": [6300.0, 5700.0, 5300.0], "log10_chance_per_collision": {"rev-vdW-DF2": [0.0, 0.0, 0.0], "r²SCAN+rVV10": [0.0, 0.0, 0.0], "optB88-vdW": [0.0, 0.0, 0.0], "RPBE": [-3.3, -3.5, -3.6], "range": [3.3, 3.5, 3.6], "range_without_RPBE": [0.0, 0.0, 0.0]}}}, "in_rev-vdW-DF2": {"apart": {"AlCpCl2*": "Al to 2 Al and 1 Cu; Cl to 1 Al (×2)", "AlCl2*": "Al to 3 Al and 2 Cu; Cl to 1 Al (×2)", "(Cp)*": "C to 1 Al"}, "along_the_path": {"before": {"eV_against_the_top_on_the_structures_mesh": -0.49, "parting_Al1–C6_Å": 2.08, "bonded": "Al to 1 Al; Cl to 1 Al (×2)"}, "top": {"eV_against_the_top_on_the_structures_mesh": 0.0, "parting_Al1–C6_Å": 2.57, "bonded": "Al to 1 Al and 1 Cu; C to 1 Al; Cl to 1 Al (×2)"}, "after": {"eV_against_the_top_on_the_structures_mesh": -0.3, "parting_Al1–C6_Å": 3.92, "bonded": "Al to 3 Al and 2 Cu; C to 1 Al; Cl to 1 Al (×2)"}}, "at_the_top": {"bonds_to_the_slab_Å": {"Al1–Al(s)": [2.46], "Al1–Cu(s)": [2.98], "C2–Al(s)": [2.22], "Cl12–Al(s)": [2.51], "Cl13–Al(s)": [2.51]}, "own_bonds_Å": {"C2–C4": 1.44, "C4–C6": 1.41, "C6–C8": 1.44, "C2–C10": 1.45, "C8–C10": 1.39, "Al1–Cl12": 2.27, "Al1–Cl13": 2.26}, "bader_charge_e": -1.35, "bader_charges_e": {"Al1": 1.05, "C2": -0.42, "C4": -0.05, "C6": -0.22, "C8": -0.06, "C10": -0.09, "Cl12": -0.88, "Cl13": -0.87}, "work_function_eV": {"clean": 4.09, "with_it": 4.08}, "d_band_centre_of_the_bonded_atoms_when_clean_eV": -3.91, "largest_move_of_a_slab_atom_Å": 0.41, "wavenumbers_cm-1": "101i 53 63 68 85 104 108 121 135 150 174 190 239 370 392 572 589 683 704 741 803 815 843 862 968 985 1026 1047 1094 1228 1309 1344 1391 1431 3035 3044 3120 3121 3137", "structure_Å": "Al1 0.00 0.00 1.62; C2 -2.13 -3.63 2.38; H3 -2.94 -4.36 2.45; C4 -2.25 -2.27 2.83; H5 -3.18 -1.72 2.91; C6 -0.97 -1.80 3.18; H7 -0.80 -0.90 3.79; C8 -0.03 -2.88 3.01; H9 1.03 -2.83 3.23; C10 -0.72 -3.99 2.54; H11 -0.31 -4.98 2.39; Cl12 -1.00 1.87 2.42; Cl13 2.11 0.06 2.43; Cu(s) 0.55 0.95 -1.16; Al(s) -0.79 -1.31 -0.31; Al(s) -2.16 -3.59 0.16; Al(s) -0.83 2.68 0.05; Al(s) 2.73 0.59 0.05"}}, "notes": ["No barrier was sought between the gas and its adsorbed state."], "run_times": ["a search for a fragment's poses with the learned potential PET-MAD (128 atoms): 1,035 s on 16 vCPUs (AMD EPYC).", "a search for a step's saddles with the learned potential PET-MAD (128 atoms): 1,559 s on 16 vCPUs (AMD EPYC).", "rev-vdW-DF2 search for a saddle and its ends in our DFT code, with the learned potential PET-MAD choosing the steps, 2 runs (128 atoms): 2,341 to 6,271 s each on 16 vCPUs (Intel Xeon).", "rev-vdW-DF2 relaxation of a slab in our DFT code (115 atoms): 109 s on 16 vCPUs (Intel Xeon).", "rev-vdW-DF2 single point on a slab in our DFT code, with a search for lower electronic states, 3 runs (115 to 128 atoms): 36 to 521 s each on 16 vCPUs (AMD EPYC).", "r²SCAN+rVV10 single point on a slab in our DFT code, with a search for lower electronic states, 2 runs (115 to 128 atoms): 228 to 579 s each on 16 vCPUs (AMD EPYC, Intel Xeon).", "optB88-vdW single point on a slab in our DFT code, with a search for lower electronic states, 2 runs (115 to 128 atoms): 135 to 179 s each on 16 vCPUs (Intel Xeon).", "RPBE single point on a slab in our DFT code, with a search for lower electronic states, 2 runs (115 to 128 atoms): 85 to 134 s each on 16 vCPUs (AMD EPYC, Intel Xeon).", "searches for saddles and their ends with a learned potential, and not DFT (128 atoms): 24 s on one shared H100.", "rev-vdW-DF2 force constants of an adsorbate by finite differences in our DFT code, 3 runs (128 atoms): 535 to 1,006 s each on 16 vCPUs (AMD EPYC, Intel Xeon)."]}